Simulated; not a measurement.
{"formula": "Ba3W2O9", "space_group": "R-3m", "property": "point defect", "of": {"defect": "O vacancy", "site": ["O", "18h", 0.1584, 0.8416, 0.5624]}, "method": {"name": "HSE06 supercell at one k-point, with the atoms held where r²SCAN left them after a search in PBEsol, and corrected for its size", "program": "VASP 6.6.1, with our DFT code for the band gap and the permittivities, and pydefect 0.10.1 for the correction", "known_error": "Seven anion vacancies' levels were 0.5 eV from measured ones on average."}, "notes": ["Charges from +2 to 0 were calculated, in a supercell of 56 atoms whose images lie 9.6 Å apart. There, at one mean-value k-point, away from Γ, VASP relaxed six defect structures with PBEsol, and then, with r²SCAN, the best at each charge that the defect held. A relaxation stops, often at its first step in the second functional, once it is predicted to gain under 4 meV more in the first or 8 meV in the second, and that gain is counted. One that runs out of steps may have up to 50 meV left. The size correction (after Kumagai and Oba) uses a static permittivity taken as 20 to over 200 by axis. In our DFT code's perturbation theory with r²SCAN a polar vibration is imaginary, at 73i cm⁻¹, so the crystal has no static permittivity of its own, and that vibration is taken as real and very soft. Of two sites it is on the one that is lowest at a charge of +2, by 0.11 eV in PBEsol. Its other charges were started only there, and on another site its levels may differ.", "The remaining notes are on the crystal's structure and ground state.", "In a wide-gap oxide of Ti, V, Nb, Ta, Mo or W, the gap in r²SCAN is typically 0 to 15% below the measured edge of absorption, by our tests."], "caution": "Some of these results are doubtful; see the notes after them.", "values": {"host_band_gap_eV": 4.13, "stable_charges": [2, 1, 0], "further_charges_may_be_stable": true, "transition_levels": [{"charges": "+2/+1", "above_valence_band_eV": 3.68, "below_conduction_band_eV": 0.45}, {"charges": "+1/0", "above_valence_band_eV": 3.84, "below_conduction_band_eV": 0.28}]}, "structure": {"cell": {"a": 5.742, "c": 20.9}, "sites": [["Ba", "3a", 0, 0, 0], ["Ba", "6c", 0, 0, 0.2122], ["W", "6c", 0, 0, 0.3944], ["O", "9e", 0.5, 0, 0], ["O", "18h", 0.1584, 0.8416, 0.5624]], "relaxed_in": "r²SCAN", "starting_structure": "a calculated one from the Open Quantum Materials Database"}, "ground_state": {"method": "r²SCAN", "program": "our DFT code", "energy_above_hull_meV_per_atom": 0, "magnetic_order": "none"}, "notes_on_the_results": {"notes": ["By its imaginary polar vibration the perfect crystal would distort at 0 K, and these numbers are for the undistorted form.", "VASP then ran HSE06 on four of the defect's structures and on the perfect cell, with the atoms held. Those are the states that were stable in r²SCAN or might become so, and the hybrid hasn't tested any other charge. The valence-band top is the perfect cell's highest level, moved by r²SCAN's step from its k-point to the true top, and the gap of 4.1 eV is HSE06's by our DFT code. These values leave out spin–orbit coupling, which narrows the ground state's gap by 0.07 eV.", "As the Fermi level rises through the gap, the defect's charge goes from +2 to +1, then 0. (+2/+1) lies 3.68 eV above the valence-band top and 0.45 eV below the conduction-band bottom. (+1/0) lies 3.84 eV above the valence-band top and 0.28 eV below the conduction-band bottom. No negative state was found to be stable in the gap.", "Counting from the valence-band top, the study from r²SCAN's energies, in the same gap, has (+2/+1) at 3.46 eV; (+1/0) unsettled at 4.00 eV. That study's energy at a charge of +1 isn't plain r²SCAN's, whose self-interaction tends to spread a carrier. The trapped electron's energy is taken from its orbital, as calculated in the same structure without that carrier.", "At a charge of +2, its nearest W (at first 1.82 Å away) moves about 0.25 Å outwards. At a charge of +1, with one unpaired electron and 72% of the atoms' spin on one W, its nearest W (at first 1.82 Å away) moves about 0.2 Å outwards. At a charge of 0, its nearest W (at first 1.82 Å away) moves about 0.15 Å outwards.", "With self-interaction taken out, the study in r²SCAN traps an electron 0.66 eV from the conduction-band bottom, at a charge of +1. Methods can differ by half an eV or more on such a carrier, even on one structure.", "No run was made at a negative charge, since the search stops where PBEsol shows no level of the defect's own for more electrons, so such a state isn't ruled out.", "The charge +1 is stable by only 0.08 eV, which is within this method's error, so it may not be stable at all. In such a compound of W, HSE06's gap may be too wide as well as too narrow, and the levels' depths err with it."]}, "run_times": {"this_property": ["Our DFT code, r²SCAN single point (14 atoms, 4×4×4 k-mesh): 9 s on 4 vCPUs (Intel Xeon).", "Our DFT code, HSE06 single point with band energies (14 atoms, 36 k-points, bands at 2 k-points): 34 s on 16 vCPUs (Intel Xeon).", "Our DFT code, r²SCAN single point with band energies (14 atoms, 108 k-points, bands at 4 k-points): 11 s on 4 vCPUs (Intel Xeon).", "Our DFT code, r²SCAN DFPT Γ-point phonons, permittivity and Born charges with their ground state (14 atoms, 4×4×4 k-mesh, further k-points of its own for the field's response): 25 s on 16 vCPUs (AMD EPYC).", "pydefect, finite-size charge corrections, 13 runs: 2 to 7 s each on 4 vCPUs, summing to 38 s.", "Its runs, timed or not, include those on the perfect crystal, and the semilocal search for the defect's structures."]}}